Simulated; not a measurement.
{"formula": "Li2Mg3Ir2Al", "space_group": "P-4m2", "property": "relaxed structure and formation energy", "method": {"name": "r²SCAN", "program": "our DFT code", "known_error": "On alloys and other crystals with few anions or none in our tests, it missed measured formation enthalpies by 0.05 eV per atom and volumes by 1.5% on average. Its competing phases and elements may have used any of our builds. Put on one zero, their energies agreed within 0.13 meV per atom in nine of ten, but about one magnetic run in fifty ended in another state."}, "notes": ["A learned potential took the relaxation's first steps, and DFT finished it. No distortion of lower symmetry was looked for, except any that an order of spins or orbitals brings, so the crystal may be unstable against one.", "The values with spin–orbit coupling rest on a further run, with no atom moved. All the others leave it out. In our tests on six compounds, our DFT code and VASP differed by 0.01 eV per atom on average in the coupling's effect on the formation energy.", "The hull is built from a list of measured and predicted phases of these elements, in the same method. Most of those were relaxed by a learned potential and then loosely by DFT, which in a few left the potential's cell as it was.", "In our tests the cohesive energies of 22 transition metals missed by 0.4 eV per atom on average, and a compound carries its elements' errors in proportion.", "The states at the Fermi level are averaged over about 0.1 eV.", "A label such as Mg1 counts that element's sites, in the structure's order.", "The formation energy is relative to bcc Li, hcp Mg, fcc Ir and fcc Al.", "Our list of phases has no other structure of this formula, so none was compared."], "values": {"formation_energy_eV_per_atom": -0.479, "energy_above_hull_meV_per_atom": 2, "cohesive_energy_eV_per_atom": 3.74, "band_gap_eV": 0.0, "states_at_fermi_level_per_eV_per_atom": 0.29, "unenhanced_sommerfeld_coefficient_mJ_per_K2_per_mol_of_atoms": 0.67, "density_g_per_cm3": 6.86, "volume_Å3_per_atom": 15.08, "magnetic_order": "none", "formation_energy_with_spin_orbit_eV_per_atom": -0.462, "band_gap_with_spin_orbit_eV": 0.0, "states_at_fermi_level_with_spin_orbit_per_eV_per_atom": 0.29, "dimensions_of_bonding": 3, "is_polar": false, "nearest_neighbours_Å": {"Ir–Al": 2.63, "Mg–Ir": 2.63, "Li–Mg": 2.67}, "neighbours": {"Li": "6 Mg (2 at 2.67 and 4 at 2.73 Å), 2 Al at 2.67 Å and 5 Ir (1 at 2.96 and 4 at 3.11 Å)", "Mg1": "4 Li at 2.73 Å, 4 Ir at 2.76 Å, 4 Mg at 3.11 Å and 2 Al at 3.12 Å", "Mg2": "4 Li at 2.73 Å, 4 Ir at 2.76 Å and 6 Mg (4 at 3.11 and 2 at 3.12 Å)", "Mg3": "4 Ir at 2.63 Å, 4 Li at 2.67 Å, 4 Al at 3.11 Å and 2 Mg at 3.12 Å", "Ir": "6 Mg (2 at 2.63 and 4 at 2.76 Å), 2 Al at 2.63 Å and 5 Li (1 at 2.96 and 4 at 3.11 Å)", "Al": "4 Ir at 2.63 Å, 4 Li at 2.67 Å and 6 Mg (4 at 3.11 and 2 at 3.12 Å)"}, "lowest_mixture_of_other_formulas": [{"formula": "LiMg2Ir", "space_group": "Fm-3m", "share_of_atoms": 0.5, "formation_energy_eV_per_atom": -0.354, "structure_is_from": "the Materials Project"}, {"formula": "LiMgIrAl", "space_group": "P4/nmm", "share_of_atoms": 0.5, "formation_energy_eV_per_atom": -0.608, "structure_is_from": "our own calculations"}], "energy_above_that_mixture_meV_per_atom": 2}, "structure": {"cell": {"a": 4.396, "c": 6.242}, "sites": [["Li", "2g", 0, 0.5, 0.2581], ["Mg", "1a", 0, 0, 0], ["Mg", "1b", 0.5, 0.5, 0], ["Mg", "1c", 0.5, 0.5, 0.5], ["Ir", "2g", 0, 0.5, 0.7321], ["Al", "1d", 0, 0, 0.5]], "relaxed_in": "r²SCAN", "before_relaxation": {"source": "a guess, made by putting other elements into another crystal's structure, and relaxing or resizing it with learned potentials", "space_group": "P-4m2", "cell": {"a": 4.4, "c": 6.251}, "sites": [["Li", "2g", 0, 0.5, 0.2591], ["Mg", "1a", 0, 0, 0], ["Mg", "1b", 0.5, 0.5, 0], ["Mg", "1c", 0.5, 0.5, 0.5], ["Ir", "2g", 0, 0.5, 0.7339], ["Al", "1d", 0, 0, 0.5]]}}, "notes_on_the_results": {"notes": ["The relaxed crystal is itself among the listed phases, one built by analogy with a form of Li₂Mg₃Pt₂Al.", "No moments survive from a start with parallel spins."]}, "run_times": {"relaxation_and_ground_state": ["The learned potential PET-MAD, first guess at the structure, which DFT may not use (8 atoms): 7 s on 4 vCPUs (AMD EPYC).", "Our DFT code, r²SCAN single point, 4 runs (8 atoms): from 11 s (256 k-points, light settings) to 25 s (720 k-points) on 4 vCPUs (Intel Xeon), summing to 66 s.", "Our DFT code, r²SCAN relaxation (8 atoms, 294 k-points, 5 steps): 19 s on 4 vCPUs (Intel Xeon).", "Our DFT code, r²SCAN single point with band energies (8 atoms, 392 k-points, bands at 186 k-points): 30 s on 4 vCPUs (Intel Xeon).", "Our DFT code, r²SCAN single point with density of states (8 atoms, 245 k-points, 1,960-point k-mesh for the density of states): 18 s on 4 vCPUs (Intel Xeon).", "Our DFT code, r²SCAN+SOC single point with density of states (8 atoms, 245 k-points, 1,960-point k-mesh for the density of states): 25 s on 16 vCPUs (Intel Xeon).", "Together these used 16 vCPU-minutes."]}}